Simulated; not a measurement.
{"formula": "AgAuF4", "space_group": "I4/mcm", "property": "point defect", "of": {"defect": "interstitial F"}, "method": {"name": "r²SCAN supercell at one k-point, searched from several starting structures in PBEsol, corrected for its size, and set against HSE06's band edges", "program": "VASP 6.6.1, with our DFT code for the band edges and the permittivity, and pydefect 0.10.1 for the correction", "known_error": "This sort of defect wasn't checked systematically, but donors' levels deeper than 0.1 eV were 0.4 eV from measured ones on average, and anion vacancies' 0.6 eV; formation energies were 0.5 eV off for Schottky and Frenkel pairs, nearly all in halides, and a like calculation of neutral oxygen vacancies was 0.8 eV off."}, "notes": ["Charges from +1 to −1 were calculated, in a supercell of 60 atoms whose images lie 10.5 Å apart. There, at one mean-value k-point, away from Γ, VASP relaxed six defect structures with PBEsol, and then, with r²SCAN, the best at each charge that the defect held. A relaxation stops, often at its first step in the second functional, once it is predicted to gain under 4 meV more in the first or 8 meV in the second, and that gain is counted. One that runs out of steps may have up to 50 meV left. The size correction (after Kumagai and Oba) uses a static permittivity of 5.6 to 6.9 by axis.", "The remaining notes are on the crystal's structure and ground state.", "r²SCAN puts Cu's and Ag's filled d levels too high, so such a compound's gap is typically 1 to 2 eV too narrow, and can close."], "caution": "Some of these results are doubtful; see the notes after them.", "structure": {"cell": {"a": 5.731, "c": 10.746}, "sites": [["Ag", "4a", 0, 0, 0.25], ["Au", "4d", 0, 0.5, 0], ["F", "16l", 0.1709, 0.6709, 0.1277]], "relaxed_in": "r²SCAN", "starting_structure": "a measured one from the Crystallography Open Database"}, "values": {"host_band_gap_eV": 2.67, "stable_charges": [0, -1], "transition_levels": [{"charges": "0/-1", "above_valence_band_eV": 1.52, "below_conduction_band_eV": 1.15}], "formation_energy_with_fermi_level_at_valence_band_top_eV": {"0": 0.33, "-1": 1.84}, "formation_energy_with_fermi_level_in_mid_gap_eV": 0.33, "growth_for_these_energies": {"favours_the_defect": "most", "chemical_potentials_from_elements_at_0_K_eV": {"F": -1.09}, "in_equilibrium_with": ["solid AgAuF₅ (structure by analogy)"]}, "opposite_growth": {"chemical_potentials_from_elements_at_0_K_eV": {"F": -1.81}, "in_equilibrium_with": ["elemental Au", "solid AgF from our own calculations"], "adds_to_formation_energy_eV": 0.72}, "unpaired_electrons": {"0": 1, "-1": 0}, "capture_of_a_carrier": {"charge_before": -1, "captures": "hole", "zero_phonon_line_eV": 1.52, "relaxation_energy_eV": 0.21, "mean_phonon_energy_meV": null, "huang_rhys_factor": null, "classical_barrier_to_nonradiative_capture_eV": null, "emission_peak_if_radiative_eV": 1.3, "emission_width_at_300_K_eV": 0.25}}, "ground_state": {"method": "r²SCAN", "program": "our DFT code", "energy_above_hull_meV_per_atom": 0, "magnetic_order": "none"}, "notes_on_the_results": {"notes": ["Aligned by the mean electrostatic potential, HSE06's valence-band top lies 0.91 eV below r²SCAN's, and its conduction-band bottom 0.59 eV above r²SCAN's, whose gap is 1.17 eV with the supercell's settings. These values leave out spin–orbit coupling, which narrows the ground state's gap by 0.03 eV. Unless it is said below, a deep level stays put while those edges move, so its depth changes by that edge's shift.", "At a charge of −1, it has 2 Ag at 2.31 Å and 8 F at 2.75 Å. At a charge of 0, with one unpaired electron and 69% of the atoms' spin on two Ag and one F, it has 2 Ag at 2.20 Å.", "From its element at 0 K, whatever else that would form, it costs 1.09 eV less.", "At a charge of −1 the defect can capture a hole from the valence-band top, which frees 1.52 eV. The atoms then move, by 1.9 amu^½ Å in mass-weighted distance, and give 0.21 eV to phonons, so the emission peaks at 1.30 eV. Of that relaxation, 0.14 eV is the correction for the cell's size, mostly for the ions' polarisation beyond it. The motion and its forces are only those within the cell. They relax too little within the cell for the phonons' energy to be told from noise, but by a classical estimate the band is 0.25 eV wide at half its height at 300 K. As it came, that energy is 28 meV, for a Huang–Rhys factor of 7.7, which is only for information. The two states' parabolas cross 2.0 eV up, which is the classical barrier to capture without light. Any error in HSE06's gap passes into these energies. With so little relaxation the barrier can't be told from noise either. In our tests in GaN, this method's emission peaks were 0.15 to 0.9 eV too low.", "With the Fermi level at the valence-band top, the formation energy is 1.78 eV at a charge of +1. By these runs that charge is never stable, and in a larger cell the defect may not keep it.", "F₂ is taken as no richer than at 1000 K and 1 bar, and all else is at 0 K. With the Fermi level less than 0.82 eV below the conduction-band bottom its energy is below zero, so it would form until it had pushed the Fermi level back.", "Each charge's spin was chosen at a k-point that splits degenerate levels, and in PBEsol unless another came close there, so a higher one may be the true one. Only its likeliest places were calculated, so a lower one may have been missed. Only the nearest neighbours are listed, so longer bonds may be left out. HSE06 often makes so wide a gap too narrow, by a few tenths of an eV or, in the widest, by over 2 eV, so levels may lie further from one edge or both than is given, and one just inside the true gap may be missed. The edges' error also passes into the formation energies of charged states, and of those with a shallow or localised carrier."]}, "run_times": {"this_property": ["Our DFT code, r²SCAN single point, 2 runs (12 atoms): 8 s (75 k-points) and 9 s (245 k-points) on 4 vCPUs (AMD EPYC).", "Our DFT code, HSE06 single point with band energies (12 atoms, 5×5×5 k-mesh, bands at 1 k-point): 54 s on 16 vCPUs (AMD EPYC).", "Our DFT code, r²SCAN single point with band energies (12 atoms, 5×5×5 k-mesh, bands at 4 k-points): 8 s on 4 vCPUs (AMD EPYC).", "Our DFT code, r²SCAN DFPT Γ-point phonons, permittivity and Born charges with their ground state (12 atoms, 147 k-points, further k-points of its own for the field's response): 42 s on 16 vCPUs (AMD EPYC).", "pydefect, finite-size charge corrections, 15 runs: 2 to 5 s each on 4 vCPUs (AMD EPYC), summing to 50 s.", "Its runs, timed or not, include those on the perfect crystal, and any on an element, but not those behind its hull of competing phases."]}}